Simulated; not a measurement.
{"formula": "SrMgSF2", "space_group": "P4mm", "property": "electronic permittivity and Born charges", "method": {"name": "HSE06 perturbation theory, with the ions held, on the structure from r²SCAN", "program": "dft", "known_error": "In our tests of HSE06 on 19 crystals without moments, the electronic permittivity was typically 2% from the measured one, and at worst 35% too low."}, "notes": ["The indices and the reflectance, at normal incidence, hold well below the gap and above the vibrations, and the polarisability is by Clausius and Mossotti's relation. A single permittivity is a mean over directions, and the single index and the reflectance follow from the mean electronic permittivity. The principal indices are listed lowest first, and the birefringence is their spread.", "Tensors have x along a and y in the plane of a and b, and a Born tensor is that of the atom at its site's listed position, with a row for each direction of the field.", "The structure's stability wasn't tested in HSE06.", "The remaining notes are on the crystal's structure and ground state.", "The gap in r²SCAN is typically 20 to 30% too narrow, by our tests."], "structure": {"cell": {"a": 3.948, "c": 5.602}, "sites": [["Sr", "1a", 0, 0, 0], ["Mg", "1b", 0.5, 0.5, 0.4005], ["S", "1b", 0.5, 0.5, 0.8298], ["F", "2c", 0.5, 0, 0.3096]], "relaxed_in": "r²SCAN", "starting_structure": "a calculated one from the Alexandria database"}, "values": {"electronic_permittivity": 3.01, "refractive_index": 1.73, "principal_refractive_indices": [1.664, 1.768, 1.768], "birefringence": 0.104, "reflectance_below_the_gap": 0.072, "electronic_polarisability_Å3_per_formula_unit": 8.35, "electronic_permittivity_tensor": [[3.12, 0, 0], [0, 3.12, 0], [0, 0, 2.77]], "born_charges_e": [{"site": "Sr", "mean": 2.3, "tensor": [[2.58, 0, 0], [0, 2.58, 0], [0, 0, 1.75]]}, {"site": "Mg", "mean": 2.13, "tensor": [[1.84, 0, 0], [0, 1.84, 0], [0, 0, 2.72]]}, {"site": "S", "mean": -1.88, "tensor": [[-2.0, 0, 0], [0, -2.0, 0], [0, 0, -1.64]]}, {"site": "F", "mean": -1.28, "tensor": [[-0.99, 0, 0], [0, -1.42, 0], [0, 0, -1.42]]}]}, "ground_state": {"method": "r²SCAN", "program": "dft", "energy_above_hull_meV_per_atom": 78, "magnetic_order": "none"}, "run_times": {"this_property": ["HSE06 single point (5 atoms, 36 k-points): 7 s on 16 vCPUs (Intel Xeon).", "HSE06 DFPT permittivity and Born charges with their ground state (5 atoms, 36 k-points, further k-points of its own for the field's response): 38 s on 16 vCPUs (Intel Xeon).", "Together these used 12 vCPU-minutes."]}}